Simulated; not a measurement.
{"formula": "Hf2TiCu", "space_group": "P4/mmm", "property": "Bader charges", "method": {"name": "r²SCAN, with Bader's analysis of the density", "program": "our DFT code", "known_error": "In our tests on over 100 crystals, our DFT code's and VASP's mean charges of an element differed by 0.01 e in the median, and by about 0.3 e at most, in perchlorates, where our DFT code's match a calculation with all the electrons."}, "notes": ["A Bader charge is not an oxidation state: in a salt it's usually smaller, and in an alloy it also counts how the atoms share the space.", "Our own script averages the atoms' charges, and gives any maximum of the density on a bond between two like atoms of a non-metal or metalloid to those atoms.", "Electrons between the atoms, as in an electride, count as an atom's unless the density has a maximum there.", "The values leave out spin–orbit coupling."], "values": {"mean_charges_e": {"Hf": 0.3, "Ti": 0.59, "Cu": -1.19}, "mean_basin_volumes_Å3": {"Hf": 20.0, "Ti": 14.5, "Cu": 18.3}}, "structure": {"cell": {"a": 3.077, "c": 7.685}, "sites": [["Hf", "2g", 0, 0, 0.2672], ["Ti", "1c", 0.5, 0.5, 0], ["Cu", "1d", 0.5, 0.5, 0.5]], "relaxed_in": "r²SCAN", "starting_structure": "a calculated one from the Alexandria database"}, "ground_state": {"method": "r²SCAN", "program": "our DFT code", "energy_above_hull_meV_per_atom": 58, "magnetic_order": "none"}, "run_times": {"this_property": ["Our DFT code, r²SCAN single point with Bader charges (4 atoms, 2,700 k-points): 17 s on 4 vCPUs (AMD EPYC)."]}}